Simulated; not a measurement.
{"formula": "Rb3KIn2Br6", "space_group": "C2/m", "property": "effective masses", "method": {"name": "r²SCAN+rVV10 without spin–orbit coupling or phonons, as the bare bands' conductivity masses, averaged over each edge's carriers at 300 K", "program": "The DFT code and BoltzTraP2 26.3.1", "known_error": "We have no test on bands as narrow as its holes', whose masses depend strongly on the functional, and whose real carriers often hop as small polarons, while in our tests the electrons' masses of 12 semiconductors were 8% off HSE06's."}, "notes": ["A carrier's mass is the harmonic mean over directions.", "The distance to the next band is the least at one k-point, among the states within 0.1 eV of the edge.", "Spin–orbit coupling on its heavy atoms can change the masses markedly.", "Coordinates of k are in the reciprocal axes of the conventional cell.", "The remaining notes are on the crystal's structure and ground state.", "The gap of a halide in r²SCAN+rVV10 is typically 25 to 35% too narrow, by our tests."], "values": {"electron_mass_mₑ": 0.6, "electron_masses_by_direction_mₑ": {"along b": 0.42, "at 22° from the normal to the ab plane": 0.6, "along [10−1]": 1.0}, "electron_density_of_states_mass_mₑ": 0.61, "effective_density_of_conduction_states_at_300_K_per_cm3": 1.2e+19, "conduction_bottom_at": "zone-boundary point k = (1, 0, −0.5)", "distance_to_the_next_conduction_band_eV": 0.35, "hole_mass_mₑ": 7.2, "hole_masses_by_direction_mₑ": {"along b": 5.1, "at 16° from the normal to the ab plane": 6.3, "at 16° from a": 15}, "hole_density_of_states_mass_mₑ": 14, "effective_density_of_valence_states_at_300_K_per_cm3": 1.3e+21, "valence_top_at": "near k = (0.27, 0.44, 0.4)", "distance_to_the_next_valence_band_eV": 0.0}, "structure": {"cell": {"a": 20.605, "b": 4.746, "c": 9.475, "beta": 102.57}, "sites": [["Rb", "2a", 0, 0, 0], ["Rb", "4i", 0.3316, 0, 0.6706], ["K", "2c", 0, 0, 0.5], ["In", "4i", 0.3347, 0, 0.1705], ["Br", "4i", 0.1627, 0, 0.5831], ["Br", "4i", 0.1681, 0, 0.074], ["Br", "4i", 0.4981, 0, 0.2579]], "relaxed_in": "r²SCAN+rVV10", "starting_structure": "a calculated one from the Alexandria database"}, "ground_state": {"method": "r²SCAN+rVV10", "program": "dft", "energy_above_hull_meV_per_atom": 40, "magnetic_order": "none"}, "run_times": {"this_property": ["r²SCAN+rVV10 single point with band energies, 5 runs (12 atoms, 25 k-points): from 12 s to 25 s (both of those: bands at 320 k-points) on 16 vCPUs, summing to 85 s.", "r²SCAN+rVV10 single point with band energies (12 atoms, 25 k-points, bands at 1 k-point): 13 s on 4 vCPUs (Intel Xeon).", "BoltzTraP2, band interpolation and Boltzmann transport (12 atoms, 4 bands, 537 irreducible k-points): 4 s on 4 vCPUs (AMD EPYC).", "Together these used 24 vCPU-minutes."]}}